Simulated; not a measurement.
{"material": "amorphous B₆₇H₂₄N₉ at 1.426 g/cm³", "nominal_atomic_percent": {"B": 67.0, "H": 24.0, "N": 9.0}, "how_its_cells_were_made": "Learned potentials (NEPs) cooled 6 melts of about 121 atoms (starting temperature 2300 to 2800 K) at 5 to 22 K/ps, at the stated density. Of several coolings of each, the amorphous one of lowest energy was annealed by the learned potential PET-MAD. The amorphous ones were 6 from NEP89. VASP, in r²SCAN+rVV10 without spin, then relaxed each glass's atoms at 0 K. Springs hindered gas molecules from forming while it was hot. The density is an input. So fast a quench leaves far more dangling bonds than a real film has, and the composition may really crystallise or unmix.", "cell": "Number 2 of 5. One cell's values scatter about the glass's.", "atoms_in_the_cell": {"B": 82, "H": 29, "N": 11}, "structure": {"method": "A learned potential's quench, last relaxed in r²SCAN+rVV10 by our DFT code.", "cubic_cell_side_angstrom": 10.76, "positions_angstrom": {"B": [[8.32, 10.23, 7.69], [10.5, 3.82, 0.96], [0.06, 1.06, 10.22], [7.19, 4.4, 10.66], [0.19, 4.55, 8.34], [7.3, 2.12, 6.99], [9.52, 0.19, 6.35], [10.26, 2.82, 7.73], [8.47, 5.27, 3.11], [0.44, 5.42, 0.5], [4.45, 2.94, 1.32], [2.1, 5.09, 5.37], [3.11, 4.98, 10.25], [9.58, 4.01, 2.45], [10.28, 5.6, 3.35], [7.69, 3.29, 9.63], [7.6, 5.62, 9.34], [3.58, 7.47, 8.77], [2.8, 4.18, 4.07], [0.78, 3.29, 9.07], [0.87, 7.83, 5.24], [8.47, 1.76, 5.75], [2.47, 5.22, 7.28], [0.53, 2.59, 10.56], [3.82, 1.86, 2.63], [8.06, 7.61, 0.54], [3.91, 6.12, 7.7], [10.7, 6.47, 1.79], [1.98, 4.52, 8.86], [0.56, 6.06, 4.72], [7.74, 6.33, 1.81], [7.19, 0.77, 8.14], [2.69, 2.79, 1.54], [8.8, 6.8, 9.93], [1.81, 7.4, 9.19], [0.12, 1.19, 7.31], [3.37, 4.36, 1.1], [6.41, 6.98, 0.83], [7.26, 0.04, 1.64], [3.88, 2.78, 4.15], [8.76, 3.12, 6.78], [4.83, 10.15, 2.4], [4.55, 4.39, 3.8], [9.2, 6.33, 0.82], [3.41, 5.35, 2.79], [9.41, 10.37, 2.43], [1.15, 5.94, 8.3], [9.17, 6.83, 2.73], [8.56, 0.92, 4.42], [0.51, 10.32, 1.11], [0.74, 9.22, 3.26], [9.96, 1.5, 8.82], [3.7, 4.54, 8.49], [2.32, 7.94, 6.03], [9.96, 10.65, 8.06], [9.94, 9.98, 4.95], [4.43, 5.89, 9.45], [3.16, 8.13, 2.87], [8.94, 4.99, 10.41], [4.94, 4.52, 2.04], [10.48, 4.21, 10.09], [2.57, 10.48, 2.32], [8.34, 2.28, 8.5], [6.02, 5.83, 10.23], [1.58, 5.87, 10.03], [9.07, 0.01, 10.7], [6.3, 5.23, 1.23], [2.08, 4.19, 2.39], [0.46, 4.81, 2.16], [3.04, 6.41, 6.12], [8.25, 4.79, 1.29], [2.22, 6.73, 4.57], [3.07, 6.78, 10.28], [1.69, 1.63, 0.79], [5.32, 7.94, 1.6], [7.07, 7.22, 9.91], [7.55, 0.44, 6.46], [2.33, 7.02, 7.56], [10.14, 2.2, 6.11], [2.34, 2.66, 3.29], [8.59, 0.45, 9.12], [5.18, 2.96, 2.94]], "H": [[1.44, 1.97, 3.66], [5.01, 2.49, 0.36], [1.17, 8.37, 9.42], [6.11, 0.59, 8.61], [2.98, 8.94, 6.03], [7.71, 4.92, 3.96], [4.44, 6.36, 6.5], [3.25, 7.32, 0.56], [4.33, 3.56, 8.23], [5.23, 4.97, 4.61], [8.36, 8.69, 0.86], [8.06, 9.08, 7.72], [0.76, 5.02, 5.58], [6.8, 10.64, 5.72], [0.03, 2.6, 5.2], [6.3, 2.73, 6.78], [9.44, 2.98, 3.03], [7.6, 5.29, 8.19], [0.01, 6.85, 5.67], [9.08, 7.91, 3.18], [10.67, 9.75, 8.36], [6.65, 8.07, 9.2], [9.6, 7.32, 9.23], [1.29, 0.99, 7.28], [6.29, 2.56, 3.14], [4.05, 2.2, 5.18], [8.53, 4.24, 6.44], [0.66, 7.41, 1.79], [4.15, 8.51, 8.65]], "N": [[10.65, 9.74, 2.23], [0.15, 8.96, 4.56], [6.15, 10.46, 2.11], [9.1, 10.59, 3.82], [3.81, 0.34, 2.6], [2.99, 6.78, 3.27], [1.72, 0.3, 1.28], [10.53, 10.57, 10.7], [8.6, 0.12, 1.32], [4.47, 8.67, 2.32], [2.17, 9.19, 2.92]]}}, "density": {"method": "It's an input.", "g_per_cm3": 1.43}, "pressure": {"method": "The static pressure at that density, in r²SCAN+rVV10 by our DFT code.", "known_error": "It was within 1.5 GPa of VASP's in 19 films. It depends on the quench, and isn't a prediction of a deposited film's stress.", "gpa": -1.6}, "thermal_conductivity": {"method": "Calculated by the harmonic theory of Allen and Feldman, in r²SCAN+rVV10 without spin, by our plane-wave PAW DFT code. That relaxed the cell's atoms again at its volume, to 0.003 eV/Å, and found its force constants by perturbation theory, at 500 eV and the k-point (¼, ¼, ¼). They were interpolated to 4×4×4 wavevectors, with the long-ranged forces of the Born charges. A mode's diffusivity sums its couplings to the others by the heat flux, and we gave that sum's delta function a Gaussian's standard deviation of 2 meV, which is four spacings of the lower half of the modes. The modes have Bose–Einstein statistics, and the structure is frozen at every temperature. Anharmonicity, the long free paths of sound waves, any electrons' heat and a film's interfaces are left out.", "known_error": "It failed its check, and can read far too low. For 17 films of silicon nitride, silicon and carbon at room temperature, it gave a median 0.7 of the measured value, and 0.4 to 1.0 for eight in ten. It told them apart no better than one constant does. Hydrogenated silicon came out at a third of the measured value, and a bulk diamond-like carbon at under a tenth. Three carbon films read 0.8 to 1.5 at room temperature, and 0.4 to 0.9 at 100 K.", "cautions": ["Some of these results are doubtful; see the notes after them."], "at_300_k_w_per_m_k": 0.613, "along_x_y_and_z_at_300_k_w_per_m_k": [0.646, 0.511, 0.682], "by_temperature_w_per_m_k": {"100 K": 0.242, "150 K": 0.355, "200 K": 0.456, "250 K": 0.542, "300 K": 0.613, "400 K": 0.717, "500 K": 0.784, "600 K": 0.828}, "notes_on_the_results": {"cautions": ["In this cell, halving or doubling the Gaussian changes the value at 100 K by 16%."]}}, "dielectric_response": {"method": "Perturbation theory in r²SCAN+rVV10 by our DFT code, on a shifted 2×2×2 mesh, with the ions' part from the harmonic modes at Γ. One soft mode can dominate that part in a cell.", "known_error": "These weren't checked against measurements, and defect levels in a quenched cell's gap can inflate them. In 16 cells the electronic constant was a median 7% above that of a method in VASP, and the static one 11%.", "electronic_dielectric_constant": 4.53, "static_dielectric_constant": 7.6, "mean_born_charges_e": {"B": 0.36, "H": -0.21, "N": -2.17}}, "notes_on_the_results": {"remarks": ["One melt gave no relaxation. The relaxation stalled."]}, "run_times": ["r²SCAN+rVV10 relaxation, perturbation theory with a field and Allen–Feldman sums in our DFT code (122 atoms): 786 s on 16 vCPUs (AMD EPYC)."]}